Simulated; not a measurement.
{"material": "AlAs₀.₉₃₇₅Sb₀.₀₆₂₅/ZnS₀.₆₂₅Te₀.₃₇₅ on GaAs(110)", "family": "junctions between semiconductors of different families", "design": {"substrate": "GaAs", "face": "110", "first": "AlAs0.9375Sb0.0625", "second": "ZnS0.625Te0.375"}, "junction": "AlAs₀.₉₃₇₅Sb₀.₀₆₂₅/ZnS₀.₆₂₅Te₀.₃₇₅ on GaAs(110)", "substrate": "GaAs", "face": "110", "method": "VASP. Each layer is strained to the substrate's lattice and relaxed in r²SCAN+rVV10. Its band edges are HSE06's, plus the shift that spin–orbit coupling gives the valence edge in r²SCAN. A superlattice of the two, relaxed in r²SCAN, lines them up. An alloy's conduction edge is the centre of its lowest unfolded valley. Its valence edge comes from the centre of its cell's three top levels, split again by the standard three-band formula, with its parents' calculated splitting under this strain and the cell's own strength of spin–orbit coupling.", "check_against_measurements": {"summary": "Against 14 measured junctions between families, the barrier for holes missed by 0.38 eV on average and by up to 0.75. Ten have germanium or its tin alloy as one side, six of them from one laboratory, and all ten steps came out too large in size. Only two join a III–V to a II–VI, and both came out about 0.2 eV too small. The other two, with silicon and copper chloride, came out 0.6 eV too small, and silicon-rich layers were left out of these rules after that was seen. Ten were measured on (001), where the offset depends on the interface's make-up, and all were calculated on (110). Barriers for electrons missed by 0.34 on average, their changes were no better than predicting none, and the gaps weren't scored.", "properties": {"barrier for holes": {"bar": "missed, with values 0.38 eV off on average against a bar of 0.34, though its error in a change is 0.17 where predicting no change has 0.49", "least_change_taken_as_resolved": "0.65 eV"}}, "failed": {"barrier for electrons": "an error in a change of 0.34 eV, against a bar of 0.17 and 0.33 for predicting no change"}}, "limits": "The atoms are at rest and the interfaces abrupt. Each layer is taken as coherent and uniform, whether or not it could be grown so. This method's gaps are mostly too small, by up to about 0.3 eV in cubic III–V compounds, 0.5 in cubic II–VI ones and 0.9 in ZnO, so it can close a narrow gap that is really open. Real interfaces between families mix and dope each other, which is left out. Against the centre of the top levels in cells of 256 atoms, in r²SCAN without spin–orbit coupling, an alloy's valence edge was mostly within 0.04 eV, but up to 0.12 too low in alloys of very unlike anions, whose highest, partly localised level lay up to 0.18 above it. The small cell also mixes the valleys, so the conduction edge can lie 0.3 eV above the cell's lowest level, and is then uncertain by about 0.1.", "definition": "A barrier is the step in energy that a carrier meets in passing from the first layer into the second, as the mean of the superlattice's two interfaces. For electrons it is the second layer's conduction edge less the first's, and for holes the first layer's valence edge less the second's.", "barriers_eV": {"HSE06": {"electrons": -0.078, "holes": 0.362}, "HSE06 with spin–orbit coupling": {"electrons": -0.078, "holes": 0.299}}, "alignment_as_calculated": "of type II, with electrons in the second layer and holes in the first, whose edges lie 1.69 eV apart, though its smaller barrier is near enough to zero for the method's error to change the type", "first_layer": {"material": "AlAs0.9375Sb0.0625", "cell": "one special quasirandom structure of 32 atoms", "unstrained_a_by_Vegards_law_A": 5.697, "mean_strain_in_plane_percent": -0.81, "strain_along_growth_axis_percent": 0.52, "mean_tensile_stress_in_plane_GPa": -1.3, "mean_bond_lengths_A": {"Al–As": 2.45, "Al–Sb": 2.587}, "band_gap_eV": {"HSE06": 1.865, "HSE06 with spin–orbit coupling": 1.765}, "HSE06_valleys_above_conduction_edge_eV": {"X": [0.05, 0.05, 0.0], "Δ": [0.19, 0.19, 0.14], "L": [0.89, 0.89, 0.77, 0.77], "Γ": [0.84]}, "splitting_of_top_two_valence_bands_from_its_parents_under_this_strain_eV": 0.066, "small_cells_own_highest_level_above_the_valence_edge_eV": 0.004, "structure_before_relaxing": {"cell_A": [[7.992, 0.0, 0.0], [0.0, 11.302, 0.0], [0.0, 0.0, 8.096]], "symbols": ["Al", "As", "Al", "As", "Al", "As", "Al", "As", "Al", "As", "Al", "As", "Al", "As", "Al", "As", "Al", "As", "Al", "As", "Al", "As", "Al", "As", "Al", "As", "Al", "As", "Al", "As", "Al", "Sb"], "positions_A": [[0.0, 0.0, 1.012], [0.0, 1.413, 3.036], [1.998, 2.826, 3.036], [1.998, 4.238, 1.012], [0.0, 0.0, 5.06], [0.0, 1.413, 7.084], [1.998, 2.826, 7.084], [1.998, 4.238, 5.06], [0.0, 5.651, 1.012], [0.0, 7.064, 3.036], [1.998, 8.476, 3.036], [1.998, 9.889, 1.012], [0.0, 5.651, 5.06], [0.0, 7.064, 7.084], [1.998, 8.476, 7.084], [1.998, 9.889, 5.06], [3.996, 0.0, 1.012], [3.996, 1.413, 3.036], [5.994, 2.826, 3.036], [5.994, 4.238, 1.012], [3.996, 0.0, 5.06], [3.996, 1.413, 7.084], [5.994, 2.826, 7.084], [5.994, 4.238, 5.06], [3.996, 5.651, 1.012], [3.996, 7.064, 3.036], [5.994, 8.476, 3.036], [5.994, 9.889, 1.012], [3.996, 5.651, 5.06], [3.996, 7.064, 7.084], [5.994, 8.476, 7.084], [5.994, 9.889, 5.06]]}, "structure_after_relaxing": {"cell_A": [[7.992, 0.0, 0.0], [0.0, 11.302, 0.0], [0.0, 0.0, 8.099]], "symbols": ["Al", "As", "Al", "As", "Al", "As", "Al", "As", "Al", "As", "Al", "As", "Al", "As", "Al", "As", "Al", "As", "Al", "As", "Al", "As", "Al", "As", "Al", "As", "Al", "As", "Al", "As", "Al", "Sb"], "positions_A": [[0.006, 0.006, 1.012], [0.015, 1.436, 3.017], [1.998, 2.857, 3.022], [1.998, 4.232, 1.012], [0.097, 0.092, 5.062], [0.015, 1.436, 7.107], [1.998, 2.857, 7.101], [1.998, 4.234, 5.062], [0.015, 5.631, 1.012], [0.021, 7.029, 3.022], [1.998, 8.482, 3.032], [1.998, 9.883, 1.012], [0.0, 5.652, 5.062], [0.021, 7.029, 7.102], [1.998, 8.482, 7.092], [1.998, 9.878, 5.062], [3.99, 0.006, 1.012], [3.981, 1.436, 3.017], [5.994, 2.836, 3.037], [5.994, 4.232, 1.012], [3.899, 0.092, 5.062], [3.981, 1.436, 7.107], [5.994, 2.836, 7.087], [5.994, 4.233, 5.062], [3.981, 5.631, 1.012], [3.975, 7.029, 3.022], [5.994, 8.397, 2.939], [5.994, 9.89, 1.012], [3.996, 5.652, 5.062], [3.975, 7.029, 7.102], [5.994, 8.397, 7.185], [5.994, 9.882, 5.062]]}}, "second_layer": {"material": "ZnS0.625Te0.375", "cell": "one special quasirandom structure of 32 atoms", "unstrained_a_by_Vegards_law_A": 5.64, "mean_strain_in_plane_percent": 0.2, "strain_along_growth_axis_percent": -0.03, "mean_tensile_stress_in_plane_GPa": 0.4, "mean_bond_lengths_A": {"Zn–S": 2.366, "Zn–Te": 2.593}, "band_gap_eV": {"HSE06": 2.149, "HSE06 with spin–orbit coupling": 1.987}, "HSE06_valleys_above_conduction_edge_eV": {"Γ": [0.0], "L": [1.04, 1.04, 1.07, 1.07], "X": [1.13, 1.13, 1.1], "Δ": [1.24, 1.24, 1.19]}, "splitting_of_top_two_valence_bands_from_its_parents_under_this_strain_eV": 0.013, "small_cells_own_highest_level_above_the_valence_edge_eV": 0.193, "structure_before_relaxing": {"cell_A": [[7.992, 0.0, 0.0], [0.0, 11.302, 0.0], [0.0, 0.0, 7.967]], "symbols": ["Zn", "S", "Zn", "S", "Zn", "S", "Zn", "S", "Zn", "S", "Zn", "S", "Zn", "S", "Zn", "Te", "Zn", "S", "Zn", "S", "Zn", "S", "Zn", "Te", "Zn", "Te", "Zn", "Te", "Zn", "Te", "Zn", "Te"], "positions_A": [[0.0, 0.0, 0.996], [0.0, 1.413, 2.988], [1.998, 2.826, 2.988], [1.998, 4.238, 0.996], [0.0, 0.0, 4.979], [0.0, 1.413, 6.971], [1.998, 2.826, 6.971], [1.998, 4.238, 4.979], [0.0, 5.651, 0.996], [0.0, 7.064, 2.988], [1.998, 8.476, 2.988], [1.998, 9.889, 0.996], [0.0, 5.651, 4.979], [0.0, 7.064, 6.971], [1.998, 8.476, 6.971], [1.998, 9.889, 4.979], [3.996, 0.0, 0.996], [3.996, 1.413, 2.988], [5.994, 2.826, 2.988], [5.994, 4.238, 0.996], [3.996, 0.0, 4.979], [3.996, 1.413, 6.971], [5.994, 2.826, 6.971], [5.994, 4.238, 4.979], [3.996, 5.651, 0.996], [3.996, 7.064, 2.988], [5.994, 8.476, 2.988], [5.994, 9.889, 0.996], [3.996, 5.651, 4.979], [3.996, 7.064, 6.971], [5.994, 8.476, 6.971], [5.994, 9.889, 4.979]]}, "structure_after_relaxing": {"cell_A": [[7.992, 0.0, 0.0], [0.0, 11.302, 0.0], [0.0, 0.0, 7.973]], "symbols": ["Zn", "S", "Zn", "S", "Zn", "S", "Zn", "S", "Zn", "S", "Zn", "S", "Zn", "S", "Zn", "Te", "Zn", "S", "Zn", "S", "Zn", "S", "Zn", "Te", "Zn", "Te", "Zn", "Te", "Zn", "Te", "Zn", "Te"], "positions_A": [[0.14, 0.169, 0.997], [0.048, 1.508, 2.933], [1.973, 2.859, 2.976], [1.954, 4.152, 0.997], [0.009, 0.351, 4.983], [0.048, 1.508, 7.033], [1.973, 2.859, 6.991], [1.908, 4.128, 4.983], [0.026, 5.558, 0.997], [0.077, 6.963, 2.94], [1.852, 8.522, 2.817], [1.944, 9.993, 0.997], [0.148, 5.716, 4.983], [0.077, 6.963, 7.027], [1.852, 8.522, 7.149], [1.955, 9.973, 4.983], [3.831, 0.113, 0.997], [3.942, 1.511, 2.934], [6.01, 2.704, 2.83], [6.06, 4.147, 0.997], [3.975, 0.29, 4.983], [3.942, 1.511, 7.033], [6.01, 2.704, 7.137], [6.027, 4.159, 4.983], [4.012, 5.294, 0.997], [3.956, 6.988, 2.941], [6.179, 8.331, 2.993], [6.022, 9.969, 0.997], [3.788, 5.452, 4.983], [3.956, 6.988, 7.026], [6.179, 8.331, 6.973], [6.029, 9.988, 4.983]]}}, "superlattice_before_relaxing": {"cell_A": [[7.992, 0.0, 0.0], [0.0, 11.302, 0.0], [0.0, 0.0, 32.144]], "symbols": ["Al", "As", "Al", "As", "Al", "As", "Al", "As", "Al", "As", "Al", "As", "Al", "As", "Al", "As", "Al", "As", "Al", "As", "Al", "As", "Al", "As", "Al", "As", "Al", "As", "Al", "As", "Al", "Sb", "Al", "As", "Al", "As", "Al", "As", "Al", "As", "Al", "As", "Al", "As", "Al", "As", "Al", "As", "Al", "As", "Al", "As", "Al", "As", "Al", "As", "Al", "As", "Al", "As", "Al", "As", "Al", "Sb", "Zn", "S", "Zn", "S", "Zn", "S", "Zn", "S", "Zn", "S", "Zn", "S", "Zn", "S", "Zn", "Te", "Zn", "S", "Zn", "S", "Zn", "S", "Zn", "Te", "Zn", "Te", "Zn", "Te", "Zn", "Te", "Zn", "Te", "Zn", "S", "Zn", "S", "Zn", "S", "Zn", "S", "Zn", "S", "Zn", "S", "Zn", "S", "Zn", "Te", "Zn", "S", "Zn", "S", "Zn", "S", "Zn", "Te", "Zn", "Te", "Zn", "Te", "Zn", "Te", "Zn", "Te"], "positions_A": [[0.006, 0.006, 1.012], [0.015, 1.436, 3.017], [1.998, 2.857, 3.022], [1.998, 4.232, 1.012], [0.097, 0.092, 5.062], [0.015, 1.436, 7.107], [1.998, 2.857, 7.101], [1.998, 4.234, 5.062], [0.015, 5.631, 1.012], [0.021, 7.029, 3.022], [1.998, 8.482, 3.032], [1.998, 9.883, 1.012], [0.0, 5.652, 5.062], [0.021, 7.029, 7.102], [1.998, 8.482, 7.092], [1.998, 9.878, 5.062], [3.99, 0.006, 1.012], [3.981, 1.436, 3.017], [5.994, 2.836, 3.037], [5.994, 4.232, 1.012], [3.899, 0.092, 5.062], [3.981, 1.436, 7.107], [5.994, 2.836, 7.087], [5.994, 4.233, 5.062], [3.981, 5.631, 1.012], [3.975, 7.029, 3.022], [5.994, 8.397, 2.939], [5.994, 9.89, 1.012], [3.996, 5.652, 5.062], [3.975, 7.029, 7.102], [5.994, 8.397, 7.185], [5.994, 9.882, 5.062], [0.006, 0.006, 9.111], [0.015, 1.436, 11.115], [1.998, 2.857, 11.121], [1.998, 4.232, 9.111], [0.097, 0.092, 13.16], [0.015, 1.436, 15.205], [1.998, 2.857, 15.2], [1.998, 4.234, 13.16], [0.015, 5.631, 9.111], [0.021, 7.029, 11.12], [1.998, 8.482, 11.13], [1.998, 9.883, 9.111], [0.0, 5.652, 13.16], [0.021, 7.029, 15.2], [1.998, 8.482, 15.19], [1.998, 9.878, 13.16], [3.99, 0.006, 9.111], [3.981, 1.436, 11.115], [5.994, 2.836, 11.135], [5.994, 4.232, 9.111], [3.899, 0.092, 13.16], [3.981, 1.436, 15.205], [5.994, 2.836, 15.185], [5.994, 4.233, 13.16], [3.981, 5.631, 9.111], [3.975, 7.029, 11.12], [5.994, 8.397, 11.037], [5.994, 9.89, 9.111], [3.996, 5.652, 13.16], [3.975, 7.029, 15.2], [5.994, 8.397, 15.283], [5.994, 9.882, 13.16], [0.14, 0.169, 17.194], [0.048, 1.508, 19.131], [1.973, 2.859, 19.173], [1.954, 4.152, 17.194], [0.009, 0.351, 21.181], [0.048, 1.508, 23.231], [1.973, 2.859, 23.188], [1.908, 4.128, 21.181], [0.026, 5.558, 17.194], [0.077, 6.963, 19.137], [1.852, 8.522, 19.015], [1.944, 9.993, 17.194], [0.148, 5.716, 21.181], [0.077, 6.963, 23.224], [1.852, 8.522, 23.347], [1.955, 9.973, 21.181], [3.831, 0.113, 17.194], [3.942, 1.511, 19.131], [6.01, 2.704, 19.027], [6.06, 4.147, 17.194], [3.975, 0.29, 21.181], [3.942, 1.511, 23.23], [6.01, 2.704, 23.334], [6.027, 4.159, 21.181], [4.012, 5.294, 17.194], [3.956, 6.988, 19.138], [6.179, 8.331, 19.191], [6.022, 9.969, 17.194], [3.788, 5.452, 21.181], [3.956, 6.988, 23.223], [6.179, 8.331, 23.171], [6.029, 9.988, 21.181], [0.14, 0.169, 25.167], [0.048, 1.508, 27.104], [1.973, 2.859, 27.146], [1.954, 4.152, 25.167], [0.009, 0.351, 29.154], [0.048, 1.508, 31.204], [1.973, 2.859, 31.162], [1.908, 4.128, 29.154], [0.026, 5.558, 25.167], [0.077, 6.963, 27.111], [1.852, 8.522, 26.988], [1.944, 9.993, 25.167], [0.148, 5.716, 29.154], [0.077, 6.963, 31.198], [1.852, 8.522, 31.32], [1.955, 9.973, 29.154], [3.831, 0.113, 25.167], [3.942, 1.511, 27.105], [6.01, 2.704, 27.0], [6.06, 4.147, 25.167], [3.975, 0.29, 29.154], [3.942, 1.511, 31.204], [6.01, 2.704, 31.308], [6.027, 4.159, 29.154], [4.012, 5.294, 25.167], [3.956, 6.988, 27.112], [6.179, 8.331, 27.164], [6.022, 9.969, 25.167], [3.788, 5.452, 29.154], [3.956, 6.988, 31.197], [6.179, 8.331, 31.144], [6.029, 9.988, 29.154]]}, "superlattice_after_relaxing": {"cell_A": [[7.992, 0.0, 0.0], [0.0, 11.302, 0.0], [0.0, 0.0, 32.144]], "symbols": ["Al", "As", "Al", "As", "Al", "As", "Al", "As", "Al", "As", "Al", "As", "Al", "As", "Al", "As", "Al", "As", "Al", "As", "Al", "As", "Al", "As", "Al", "As", "Al", "As", "Al", "As", "Al", "Sb", "Al", "As", "Al", "As", "Al", "As", "Al", "As", "Al", "As", "Al", "As", "Al", "As", "Al", "As", "Al", "As", "Al", "As", "Al", "As", "Al", "As", "Al", "As", "Al", "As", "Al", "As", "Al", "Sb", "Zn", "S", "Zn", "S", "Zn", "S", "Zn", "S", "Zn", "S", "Zn", "S", "Zn", "S", "Zn", "Te", "Zn", "S", "Zn", "S", "Zn", "S", "Zn", "Te", "Zn", "Te", "Zn", "Te", "Zn", "Te", "Zn", "Te", "Zn", "S", "Zn", "S", "Zn", "S", "Zn", "S", "Zn", "S", "Zn", "S", "Zn", "S", "Zn", "Te", "Zn", "S", "Zn", "S", "Zn", "S", "Zn", "Te", "Zn", "Te", "Zn", "Te", "Zn", "Te", "Zn", "Te"], "positions_A": [[0.01, 0.094, 1.031], [0.014, 1.512, 3.038], [1.984, 2.935, 3.027], [1.972, 4.243, 0.981], [0.096, 0.155, 5.072], [0.014, 1.518, 7.107], [1.994, 2.941, 7.104], [1.998, 4.32, 5.064], [0.016, 5.677, 0.976], [0.018, 7.113, 2.971], [1.99, 8.58, 3.055], [1.978, 9.984, 1.054], [-0.002, 5.738, 5.039], [0.021, 7.104, 7.096], [1.996, 8.561, 7.122], [2.0, 9.952, 5.095], [3.982, 0.065, 0.963], [3.98, 1.519, 2.976], [6.004, 2.91, 3.1], [6.022, 4.253, 1.077], [3.897, 0.173, 5.037], [3.978, 1.517, 7.095], [5.993, 2.916, 7.115], [5.99, 4.322, 5.104], [3.983, 5.562, 1.19], [3.972, 7.12, 3.062], [5.994, 8.498, 2.923], [6.011, 9.994, 1.001], [3.994, 5.743, 5.093], [3.971, 7.109, 7.125], [5.992, 8.471, 7.191], [5.987, 9.952, 5.067], [0.004, 0.09, 9.11], [0.007, 1.502, 11.122], [1.993, 2.915, 11.136], [1.993, 4.302, 9.128], [0.1, 0.174, 13.178], [0.037, 1.536, 15.197], [1.99, 2.951, 15.209], [1.998, 4.312, 13.162], [0.013, 5.71, 9.116], [0.014, 7.116, 11.126], [1.994, 8.566, 11.154], [1.994, 9.969, 9.135], [0.009, 5.729, 13.165], [0.049, 7.025, 15.251], [1.986, 8.529, 15.21], [1.998, 9.954, 13.201], [3.987, 0.09, 9.11], [3.982, 1.502, 11.133], [5.992, 2.909, 11.166], [5.993, 4.307, 9.141], [3.891, 0.185, 13.205], [3.955, 1.532, 15.252], [5.999, 2.877, 15.181], [5.988, 4.319, 13.185], [3.978, 5.701, 9.116], [3.976, 7.124, 11.095], [5.993, 8.496, 11.033], [5.993, 9.977, 9.103], [3.982, 5.735, 13.107], [3.934, 7.033, 15.159], [5.991, 8.309, 15.173], [5.989, 9.961, 13.174], [0.14, 0.111, 17.137], [0.045, 1.432, 19.107], [1.981, 2.773, 19.158], [1.98, 4.146, 17.2], [0.013, 0.277, 21.161], [0.051, 1.417, 23.225], [1.976, 2.768, 23.184], [1.912, 4.038, 21.175], [0.026, 5.557, 17.186], [0.082, 6.873, 19.188], [1.859, 8.413, 18.982], [1.968, 9.873, 17.126], [0.156, 5.627, 21.208], [0.079, 6.883, 23.232], [1.861, 8.438, 23.314], [1.958, 9.893, 21.138], [3.832, 0.092, 17.208], [3.942, 1.437, 19.17], [5.999, 2.636, 18.969], [6.021, 4.135, 17.123], [3.979, 0.21, 21.204], [3.947, 1.427, 23.24], [6.015, 2.62, 23.311], [6.037, 4.068, 21.145], [3.997, 5.432, 16.961], [3.961, 6.89, 19.091], [6.182, 8.221, 19.213], [6.004, 9.892, 17.245], [3.794, 5.359, 21.146], [3.962, 6.898, 23.197], [6.183, 8.252, 23.166], [6.034, 9.91, 21.18], [0.141, 0.078, 25.166], [0.052, 1.436, 27.092], [1.978, 2.785, 27.124], [1.959, 4.073, 25.152], [0.006, 0.265, 29.132], [0.015, 1.401, 31.234], [1.981, 2.792, 31.2], [1.915, 4.031, 29.149], [0.027, 5.473, 25.167], [0.081, 6.871, 27.108], [1.859, 8.43, 26.957], [1.951, 9.904, 25.139], [0.143, 5.613, 29.138], [0.035, 6.96, 31.158], [1.849, 8.493, 31.323], [1.95, 9.892, 29.112], [3.841, 0.025, 25.166], [3.945, 1.432, 27.089], [6.01, 2.628, 26.987], [6.062, 4.064, 25.147], [3.986, 0.176, 29.107], [3.97, 1.395, 31.176], [5.995, 2.701, 31.377], [6.033, 4.055, 29.152], [4.016, 5.222, 25.164], [3.954, 6.885, 27.14], [6.179, 8.229, 27.18], [6.026, 9.871, 25.18], [3.8, 5.357, 29.209], [3.994, 7.015, 31.19], [6.183, 8.469, 31.304], [6.041, 9.905, 29.153]]}, "run_times": ["r²SCAN+rVV10 relaxation of a strained layer in VASP, 2 runs (32 atoms): 1,054 to 3,124 s each on 16 vCPUs (AMD EPYC).", "r²SCAN and HSE06 levels of a strained layer in VASP, 2 runs (32 atoms): 622 to 1,311 s each on 16 vCPUs (AMD EPYC, Intel Xeon).", "r²SCAN levels of a strained layer, without and with spin–orbit coupling, in VASP, 2 runs (32 atoms): 357 to 855 s each on 16 vCPUs (AMD EPYC).", "r²SCAN relaxation of the superlattice in VASP (128 atoms): 3,158 s on 60 vCPUs (AMD EPYC)."]}